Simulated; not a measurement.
{"formula": "Pd4CuAs2", "space_group": "P4/mmm", "property": "relaxed structure and formation energy", "method": {"name": "r²SCAN", "program": "dft", "known_error": "On compounds other than oxides and halides in our tests, it missed measured formation enthalpies by 0.06 eV per atom and volumes by 1.6% on average. Its competing phases and elements may have used any of our builds. Put on one zero, their energies agreed within 0.13 meV per atom in nine of ten, but about one magnetic run in fifty ended in another state."}, "notes": ["A learned potential took the relaxation's first steps, and DFT finished it. No distortion of lower symmetry was looked for, except any that an order of spins or orbitals brings, so the crystal may be unstable against one.", "The hull is built from a list of measured and predicted phases of these elements, in the same method. Most of those were relaxed by a learned potential and then loosely by DFT, which in a few left the potential's cell as it was.", "In our tests the cohesive energies of 22 transition metals missed by 0.4 eV per atom on average, and a compound carries its elements' errors in proportion.", "The states at the Fermi level are averaged over about 0.1 eV.", "A label such as As1 counts that element's sites, in the structure's order.", "The formation energy is relative to fcc Pd (ferromagnetic in r²SCAN, unlike the real metal; the moments lower that metal by about 10 meV per Pd atom), fcc Cu and black As (not its usual form).", "Our list of phases has no other structure of this formula, so none was compared."], "values": {"formation_energy_eV_per_atom": -0.228, "energy_above_hull_meV_per_atom": 92, "cohesive_energy_eV_per_atom": 3.95, "band_gap_eV": 0.0, "states_at_fermi_level_per_eV_per_atom": 0.77, "unenhanced_sommerfeld_coefficient_mJ_per_K2_per_mol_of_atoms": 1.81, "density_g_per_cm3": 9.79, "volume_Å3_per_atom": 15.48, "magnetic_order": "none", "dimensions_of_bonding": 3, "is_polar": false, "nearest_neighbours_Å": {"Pd–As": 2.54, "Pd–Cu": 2.68}, "neighbours": {"Pd": "4 As (2 at 2.54 and 2 at 2.68 Å), 2 Cu at 2.68 Å and 5 Pd (4 at 2.88 and 1 at 3.02 Å) [PdAs₄ tetrahedron, angles 99 to 113°]", "Cu": "8 Pd at 2.68 Å and 4 As at 2.88 Å [2 more As at 3.26 Å]", "As1": "8 Pd at 2.54 Å [AsPd₈ cube]", "As2": "8 Pd at 2.68 Å and 4 Cu at 2.88 Å"}, "lowest_mixture_of_other_formulas": [{"formula": "Pd7As3", "space_group": "R-3", "share_of_atoms": 0.779, "formation_energy_eV_per_atom": -0.376, "structure_is_by_analogy": true}, {"formula": "Cu", "share_of_atoms": 0.143}, {"formula": "PdAs2", "space_group": "Pa-3", "share_of_atoms": 0.078, "formation_energy_eV_per_atom": -0.345, "structure_is_from": "the Materials Project"}], "energy_above_that_mixture_meV_per_atom": 92}, "structure": {"cell": {"a": 4.079, "c": 6.513}, "sites": [["Pd", "4i", 0, 0.5, 0.2681], ["Cu", "1a", 0, 0, 0], ["As", "1b", 0, 0, 0.5], ["As", "1c", 0.5, 0.5, 0]], "relaxed_in": "r²SCAN", "before_relaxation": {"source": "a calculated one from the Alexandria database", "space_group": "P4/mmm", "cell": {"a": 4.149, "c": 6.505}, "sites": [["Pd", "4i", 0, 0.5, 0.2663], ["Cu", "1a", 0, 0, 0], ["As", "1b", 0, 0, 0.5], ["As", "1c", 0.5, 0.5, 0]]}}, "notes_on_the_results": {"notes": ["Through its 4 As, Pd shares edges with 6 Pd and 2 Cu, and corners with 16 Pd (Pd–As–Pd 99 to 180°) and 4 Cu. Through its 4 As, Cu shares edges with 8 Pd and 4 Cu, and corners with 16 Pd and 4 Cu (Cu–As–Cu 180°).", "No lower state came from starting with parallel or opposed spins."]}, "run_times": {"relaxation_and_ground_state": ["The learned potential PET-MAD, first guess at the structure, which DFT may not use (7 atoms): 10 s on 4 vCPUs (AMD EPYC).", "r²SCAN single point, 12 runs: from 6 s (7 atoms, 294 k-points, spin-polarised, light settings) to 42 s (14 atoms, 144 k-points, spin-polarised, light settings) on 4 vCPUs, summing to 3.5 min.", "r²SCAN relaxation, 2 runs (7 atoms, 384 k-points): 7 s (2 steps) and 52 s (10 steps) on 4 vCPUs.", "r²SCAN relaxation (7 atoms, 810 k-points, 6 steps): 9 s on 16 vCPUs (AMD EPYC).", "r²SCAN single point with band energies (7 atoms, 384 k-points, bands at 193 k-points): 25 s on 4 vCPUs (Intel Xeon).", "Together these used 23 vCPU-minutes."]}}